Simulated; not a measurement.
{"formula": "Gd4Po3S4", "space_group": "C2/m", "property": "electric field gradients and quadrupole couplings", "method": {"name": "r²SCAN+rVV10", "program": "dft", "known_error": "In our tests on 74 crystals, none a known magnet or with a U, 83 quadrupole couplings lay typically 10% from the measured ones, but small ones can be far off, and in four salts with nearly degenerate d orbitals Fe's Mössbauer splittings were mostly 1.6 to 3 times too large."}, "notes": ["The gradients are for atoms at rest. Vzz is the tensor's principal value of largest size. A coupling is the size of eQVzz/h, for the isotope's tabulated quadrupole moment Q (Stone, IAEA, INDC(NDS)-0833, 2021). A site's number counts its element's sites in the structure's order.", "Spin–orbit coupling is left out, which can move the gradients at and beside Gd and Po. In our tests it moved some heavy elements' by next to nothing, and Bi's in Bi₂Se₃ by over half.", "The gradient at Gd is less sure than the known error says: in our tests on three metals, Gd's was 0.4 to 1.6 times the measured one.", "We haven't compared a gradient at Po1 and Po2 with measurement, so the known error doesn't cover it.", "The gradients are those of the magnetic state, whose order, uneven filling of the orbitals or slight distortion can give a site a gradient or an asymmetry that the structure's symmetry forbids. Where it makes a site's atoms differ, the largest is given. An NQR line leaves out the hyperfine field of that order, which would split it.", "The remaining notes are on the crystal's structure and ground state.", "Nearly all the compounds of Po from which the hull is built are copies of like elements' compounds, so a missing competing phase is likelier than usual.", "Without spin–orbit coupling, the gap in r²SCAN+rVV10 of a compound of Pb, Bi or Po can be far wider than the real one, as it is in PbTe and Bi₂Te₃.", "With spin–orbit coupling a gap in r²SCAN+rVV10 is usually too narrow, so it needn't be nearer the real one than the gap without.", "r²SCAN+rVV10 can choose the wrong magnetic order, or give one to a crystal that really has none."], "caution": "The crystal's structure or ground state is in some doubt; see the notes after the results.", "values": {"sites": {"Gd": {"Vzz_1e21_V_per_m2": 6.84, "asymmetry": 0.58, "isotope": "155Gd", "quadrupole_coupling_size_MHz": 210, "highest_NQR_line_MHz": 111}, "Po1": {"Vzz_1e21_V_per_m2": 30.1, "asymmetry": 0.66}, "Po2": {"Vzz_1e21_V_per_m2": 153, "asymmetry": 0.01}, "S1": {"Vzz_1e21_V_per_m2": -0.43, "asymmetry": 0.78, "Vzz_axis": "at 27° to its shortest bond (to Gd)", "isotope": "33S", "quadrupole_coupling_size_MHz": 0.722, "highest_NQR_line_MHz": 0.396}, "S2": {"Vzz_1e21_V_per_m2": -1.03, "asymmetry": 0.1, "Vzz_axis": "at 42° to its shortest bond (to Gd)", "isotope": "33S", "quadrupole_coupling_size_MHz": 1.73, "highest_NQR_line_MHz": 0.864}}}, "structure": {"cell": {"a": 6.798, "b": 14.157, "c": 6.778, "beta": 101.98}, "sites": [["Gd", "8j", 0.2376, 0.3379, 0.7435], ["Po", "2a", 0, 0, 0], ["Po", "4i", 0.3591, 0, 0.643], ["S", "4g", 0, 0.2786, 0], ["S", "4h", 0, 0.2136, 0.5]], "relaxed_in": "r²SCAN+rVV10", "starting_structure": "a guess, made by putting other elements into another crystal's structure, with its cell estimated from like compounds, by learned potentials and a fit to DFT's volumes"}, "ground_state": {"method": "r²SCAN+rVV10", "program": "dft", "energy_above_hull_meV_per_atom": 0, "magnetic_order": "antiferromagnetic"}, "notes_on_the_results": {"notes": ["By Löwdin's projections, S1's p orbital along the axis of Vzz holds 1.58 electrons, and the two across it 1.59 each on average; S2's p orbital along the axis of Vzz holds 1.59 electrons, and the two across it 1.58 each on average. These counts move charge from anions to cations, so they compare only between sites with like neighbours, and to about 0.03 electron. In our tests an imbalance of under 0.2 electron followed the gradient poorly.", "The remaining notes are on the crystal's structure and ground state.", "In rougher runs, whose k-points may differ, another magnetic order lies only 1.3 meV per Gd above the one that is given, and has a gap in r²SCAN+rVV10 that is about 0.6 eV narrower."]}, "run_times": {"this_property": ["r²SCAN+rVV10 single point with electric field gradients (11 atoms, 135 k-points, spin-polarised): 71 s on 16 vCPUs (Intel Xeon).", "r²SCAN+rVV10 single point (11 atoms, 135 k-points, spin-polarised): 2.2 min on 16 vCPUs (Intel Xeon).", "Together these used 54 vCPU-minutes."]}}